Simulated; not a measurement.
{"formula": "Na2PbHfTe4", "space_group": "P2/m", "property": "refractive index and optical absorption", "method": {"name": "r²SCAN with spin–orbit coupling, by independent particles, with the shift that would give HSE06's gap without the coupling, and without excitons, local fields or phonons", "program": "dft", "known_error": "In our tests it missed 15 measured gaps of compounds of Tl, Pb or Bi by 0.4 eV on average, mostly too low, and eight refractive indices were 4% too high."}, "notes": ["Each transition is smeared by 0.1 eV, which limits how well an onset is placed.", "The remaining notes are on the crystal's structure and ground state.", "Without spin–orbit coupling, the gap in r²SCAN+rVV10 of a compound of Pb, Bi or Po can be far wider than the real one, as it is in PbTe and Bi₂Te₃.", "With spin–orbit coupling a gap in r²SCAN+rVV10 is usually too narrow, so it needn't be nearer the real one than the gap without."], "structure": {"cell": {"a": 7.747, "b": 4.304, "c": 7.738, "beta": 107.82}, "sites": [["Na", "1a", 0, 0, 0], ["Na", "1e", 0.5, 0.5, 0], ["Pb", "1f", 0, 0.5, 0.5], ["Hf", "1g", 0.5, 0, 0.5], ["Te", "2m", 0.273, 0, 0.7346], ["Te", "2n", 0.2801, 0.5, 0.2771]], "relaxed_in": "r²SCAN+rVV10", "starting_structure": "a calculated one from the Alexandria database"}, "values": {"refractive_index_at_long_wavelengths": 3.26, "electronic_permittivity": 10.7, "refractive_index_at_589_nm": 4.25, "refractive_index_at_589_nm_by_polarisation": {"nearly perpendicular to the ab plane": 3.3, "along b": 3.9, "at 5° from a": 5.54}, "birefringence_at_long_wavelengths": 0.608, "birefringence_at_589_nm": 2.236, "abbe_number": null, "onset_of_direct_absorption_at_1_per_μm_eV": 0.99, "onset_above_band_gap_eV": 0.36, "onset_of_direct_absorption_at_10_per_μm_eV": 1.88, "direct_absorption_at_589_nm_per_μm": 25, "efficiency_of_an_ideal_solar_cell_0.5_μm_thick_by_direct_absorption_percent": 15.9}, "ground_state": {"method": "r²SCAN+rVV10", "program": "dft", "energy_above_hull_meV_per_atom": 31, "magnetic_order": "none"}, "notes_on_the_results": {"notes": ["Every transition is moved up by 0.30 eV, which without the coupling would make the least direct gap 0.89 eV, as in HSE06. The coupling narrows r²SCAN's least direct gap by 0.12 eV, to 0.47 eV, which the shift makes 0.77 eV. It narrows r²SCAN's band gap by 0.12 eV, and the same change turns the 0.74 eV in HSE06 into 0.63 eV.", "Some polarisation reaches 1 per μm at 0.89 eV, and at 1.72 eV all of them do, a spread of 0.83 eV. The first polarisation lies along b and the last nearly perpendicular to the ab plane, 90° apart.", "Up to 8 eV, the mean ε₂, smoothed by 0.1 eV, has peaks of 12 at 2.2 eV and 12 at 4.5 eV.", "Light of 589 nm lies above the direct gap, so the index there is the real part of a complex one, which we haven't tested and which can change fast with the wavelength. The mean index doesn't rise from 656 nm to 486, where it is 4.07 and 3.37, so it has no Abbe number.", "The mean indices, the absorption, its onsets and the efficiency are from n and k averaged over the three principal polarisations, whose permittivities are the eigenvalues of the complex tensor. The electronic permittivity is the mean of those eigenvalues in the static limit, and so needn't be the mean index squared. At 589 nm the three polarisations have indices of 3.31, 3.90 and 5.54, and coefficients 4πk/λ of 3.6, 27 and 44 per μm. The onsets that are given for single polarisations are for linear ones, which needn't be these. Where the polarisations differ much, a real film or powder can be far from their mean, depending on its grains' size and orientation.", "Sunlight (AM1.5G) offers 61.4 mA/cm² above the band gap of 0.63 eV, of which a film 500 nm thick on a mirror, with no reflection at its front, absorbs 49.5 by direct transitions. With only the radiative loss of a perfect absorber with that gap, a film's efficiency would be 15.9%.", "Without the coupling, by the same functional and shift, absorption would reach 1 per μm at 1.16 eV, which is 0.42 eV above its band gap of 0.74 eV; the spread between polarisations would be 0.76 eV; at 589 nm the absorption would be 12 per μm and the index 4.22; a film's efficiency would be 17.7%.", "The onsets share the error of HSE06's gap. In our tests on 27 semiconductors to which it gave under 1 eV, HSE06 missed the measured gap by 0.2 eV on average."]}, "run_times": {"this_property": ["r²SCAN single point, 2 runs (8 atoms): 4 s (36 k-points) and 25 s (150 k-points) on 4 vCPUs.", "r²SCAN single point with band energies (8 atoms, 96 k-points, bands at 163 k-points): 8 s on 16 vCPUs (AMD EPYC).", "r²SCAN single point with band energies (8 atoms, 96 k-points, bands at 26 k-points): 22 s on 4 vCPUs (Intel Xeon).", "HSE06 single point with band energies (8 atoms, 72 k-points, bands at 3 k-points): 35 s on 16 vCPUs (Intel Xeon).", "r²SCAN+SOC single point with band energies (8 atoms, 60 k-points, with a search for the band edges over many further k-points): 6 s on 16 vCPUs (AMD EPYC).", "r²SCAN+SOC ground state and band symmetries (8 atoms, 96 k-points): 1.8 min on 16 vCPUs (Intel Xeon).", "r²SCAN+SOC single point with independent-particle optics (8 atoms, 189 k-points, 1,512-point k-mesh for the optics, 220 bands): 11 min on 16 vCPUs (Intel Xeon).", "r²SCAN single point with independent-particle optics (8 atoms, 189 k-points, 1,512-point k-mesh for the optics, 110 bands): 53 s on 16 vCPUs (Intel Xeon).", "r²SCAN single point with independent-particle optics (8 atoms, 120 k-points, 60-point k-mesh for the optics, 110 bands, k·p interpolation between the k-points): 1.9 min on 4 vCPUs (Intel Xeon).", "Together these used 4.2 vCPU-hours."]}}